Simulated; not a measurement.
{"formula": "Rb4As3", "space_group": "Cmcm", "property": "electric field gradients and quadrupole couplings", "method": {"name": "r²SCAN+rVV10", "program": "dft", "known_error": "In our tests on 74 crystals, none a known magnet or with a U, 83 quadrupole couplings lay typically 10% from the measured ones, but small ones can be far off, and in four salts with nearly degenerate d orbitals Fe's Mössbauer splittings were mostly 1.6 to 3 times too large."}, "notes": ["The gradients are for atoms at rest. Vzz is the tensor's principal value of largest size. A coupling is the size of eQVzz/h, for the isotope's tabulated quadrupole moment Q (Stone, IAEA, INDC(NDS)-0833, 2021). A site's number counts its element's sites in the structure's order.", "The gradients are those of the magnetic state, whose order, uneven filling of the orbitals or slight distortion can give a site a gradient or an asymmetry that the structure's symmetry forbids. Where it makes a site's atoms differ, the largest is given. An NQR line leaves out the hyperfine field of that order, which would split it.", "The remaining notes are on the crystal's structure and ground state.", "r²SCAN+rVV10 can choose the wrong magnetic order, or give one to a crystal that really has none."], "caution": "The crystal's structure or ground state is in some doubt; see the notes after the results.", "structure": {"cell": {"a": 5.354, "b": 11.934, "c": 15.765}, "sites": [["Rb", "4a", 0, 0, 0], ["Rb", "4c", 0, 0.0241, 0.25], ["Rb", "8f", 0, 0.3096, 0.1096], ["As", "4c", 0, 0.7226, 0.25], ["As", "8f", 0, 0.3835, 0.6196]], "relaxed_in": "r²SCAN+rVV10", "starting_structure": "a calculated one, made by putting other elements into a structure from the Materials Project or the Crystallography Open Database and relaxing it with the learned potential PET-OMat"}, "values": {"sites": {"Rb1": {"Vzz_1e21_V_per_m2": 8.61, "asymmetry": 0.19, "isotope": "87Rb", "quadrupole_coupling_size_MHz": 27.8, "highest_NQR_line_MHz": 14.0}, "Rb2": {"Vzz_1e21_V_per_m2": -4.14, "asymmetry": 0.02, "isotope": "87Rb", "quadrupole_coupling_size_MHz": 13.4, "highest_NQR_line_MHz": 6.68}, "Rb3": {"Vzz_1e21_V_per_m2": -1.43, "asymmetry": 0.49, "isotope": "87Rb", "quadrupole_coupling_size_MHz": 4.61, "highest_NQR_line_MHz": 2.4}, "As1": {"Vzz_1e21_V_per_m2": 13.2, "asymmetry": 0.44, "Vzz_axis": "along c", "isotope": "75As", "quadrupole_coupling_size_MHz": 99.1, "highest_NQR_line_MHz": 51.1}, "As2": {"Vzz_1e21_V_per_m2": 20.8, "asymmetry": 0.54, "Vzz_axis": "towards a neighbouring As", "isotope": "75As", "quadrupole_coupling_size_MHz": 157, "highest_NQR_line_MHz": 82.0}}}, "ground_state": {"method": "r²SCAN+rVV10", "program": "dft", "energy_above_hull_meV_per_atom": 3, "magnetic_order": "antiferromagnetic"}, "notes_on_the_results": {"notes": ["By Löwdin's projections, As1's p orbital along the axis of Vzz holds 0.98 electrons, and the two across it 1.37 each on average; As2's p orbital along the axis of Vzz holds 1.06 electrons, and the two across it 1.60 each on average. These counts move charge from anions to cations, so they compare only between sites with like neighbours, and to about 0.03 electron. In our tests such counts followed large changes of a gradient, but not always those of about 10%.", "The remaining notes are on the crystal's structure and ground state.", "In r²SCAN+rVV10, a gap as narrow as this crystal's is often half the real one, or less."]}, "run_times": {"this_property": ["r²SCAN+rVV10 single point with electric field gradients (28 atoms, 40 k-points, spin-polarised): 2.4 min on 16 vCPUs (Intel Xeon).", "r²SCAN+rVV10 single point (28 atoms, 40 k-points, spin-polarised): 2.9 min on 16 vCPUs (Intel Xeon).", "Together these used 84 vCPU-minutes."]}}